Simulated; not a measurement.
{"formula": "Zr3Ge", "space_group": "P4_2/n", "property": "core-level shift in X-ray photoemission", "of": {"line": "Zr 3d", "reference": "zirconium, in space group 194"}, "method": {"name": "r²SCAN without spin–orbit coupling, with a core electron lifted to the Fermi level on one atom in a supercell of 64 atoms, and the valence electrons relaxed (ΔSCF). Our own script subtracts the reference crystal's result", "program": "VASP 6.6.1", "known_error": "In our tests on 43 lines of metals it missed the measured shifts by 0.3 eV on average, and Pd's and Pt's in intermetallics were about 0.6 too high."}, "notes": ["The sites of Zr are numbered as the structure lists them, and a value without a site is the mean over its atoms.", "A positive shift is a higher binding energy than the reference's. The initial-state part is from the level's depth in the ground state, and the screening part is positive where the hole is screened less well than in the reference. Satellites, vibrations and surfaces are left out.", "The level's depth is from the crystal's own cell, and the screening part from two runs of the supercell with the same settings, with the hole and without. There the hole's atom is a species of its own, and the others may have softer PAW files.", "The reference was calculated at its measured structure."], "values": {"binding_energy_from_the_fermi_level_eV": 178.61, "binding_energy_shift_eV": -0.19, "initial_state_part_eV": -0.2, "screening_part_eV": 0.01, "binding_energy_from_the_fermi_level_by_site_eV": {"Zr1": 178.47, "Zr2": 178.74, "Zr3": 178.62}, "binding_energy_shift_by_site_eV": {"Zr1": -0.33, "Zr2": -0.06, "Zr3": -0.18}, "initial_state_part_by_site_eV": {"Zr1": -0.33, "Zr2": -0.09, "Zr3": -0.19}, "screening_part_by_site_eV": {"Zr1": 0.01, "Zr2": 0.02, "Zr3": 0.01}, "counted_from": "the Fermi level", "reference_counted_from": "the Fermi level"}, "structure": {"origin_choice": 2, "cell": {"a": 11.108, "c": 5.475}, "sites": [["Zr", "8g", 0.0342, 0.5701, 0.2425], ["Zr", "8g", 0.1106, 0.2229, 0.0287], ["Zr", "8g", 0.1434, 0.6682, 0.7174], ["Ge", "8g", 0.0454, 0.2083, 0.5371]], "relaxed_in": "r²SCAN", "starting_structure": "a calculated one from the Materials Project"}, "ground_state": {"method": "r²SCAN", "program": "our DFT code", "energy_above_hull_meV_per_atom": 8, "magnetic_order": "none"}, "run_times": {"this_property": ["VASP, r²SCAN ground state with its core levels, 2 runs: 45 s (2 atoms, 5,733 k-points) and 26 min (32 atoms, 160 k-points) on 16 vCPUs (AMD EPYC).", "VASP, r²SCAN ΔSCF core-level binding energy from a ground state and a core-hole run, 4 runs: from 9.2 min (36 atoms, 48 k-points) to 37 min (64 atoms, 3×3×3 k-mesh) on 16 vCPUs (AMD EPYC), summing to 1.8 h.", "Together these used 35 vCPU-hours.", "Its runs, timed or not, include those on its reference."]}}